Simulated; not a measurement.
{"kind": "a ferroelectric domain wall in a random alloy", "material": "Al₀.₆₆₇Ga₀.₃₃₃N", "phase": "wurtzite (P6₃mc), whose non-polar parent has flat hexagonal layers. That phase is assumed, and needn't be the stable one, nor switch in practice", "condition": "on its own relaxed lattice", "wall": "180° wall on (11-20), the armchair inversion boundary", "method": "Plane-wave PAW DFT at 0 K, with no applied field and no zero-point energy, in the DFT code, whose builds are named with the runs below. The main method is r²SCAN+rVV10, on whose forces the structures were relaxed. The periodic cell has 240 sites and two walls, and is 23 Å long. It holds one random arrangement (number 1), with the guests spread evenly over the planes, and its lattice is the single domain's, relaxed in the host's shape. The wall's energy is the mean of four walls, from two cells in which the domains have changed places, so that the alloy's local preference for either domain cancels. One wall was then put at four places, 1.6 Å apart, which climbing elastic bands join, with the wall held flat, so that all the rows of atoms in one plane reverse together. A wall that moves row by row meets lower barriers. The learned potential PET-MAD proposed starts and steps. It relaxed 6 shaken copies of each single domain, 11 of each place of the wall and several starting paths for each band, and DFT tried the lowest. A copy of a single domain in which a row had reversed wasn't counted, though in a rich alloy one can be lower. The values in r²SCAN, PBEsol, LDA and HSE06 are single points on the main method's structures, stretched as each one's lattice of the pure host is, which tend to agree better than separate relaxations would. In a rich alloy the pure host's stretch leaves the other methods under stress. The DFT code's energies are on a shifted 2×2×1 k-mesh, at a cutoff of 540 eV (510 in HSE06). Its search for lower electronic states was on for each of those points, which were closed shells, without spin.", "numerical_checks": "One arrangement in a small cell is only a sample. Along one series of AlScN the wall's energy strayed from a smooth trend by up to about 20%. Barriers hold only for the cell that is named, since in AlN eight lone defects' effects on one changed by 100% of their mean size, on average, in a cell of twice the area.", "series": ["The 180° wall on (11-20), the armchair inversion boundary, in AlN alloyed with Ga, in arrangement 1, changing the share of its Al that is replaced", "The 180° wall on (11-20), the armchair inversion boundary, in AlN with about 33% of its Al replaced, in arrangement 1, changing the guests"], "lab_check": "No measured barrier or binding energy was found, nor any directly measured wall energy, so those are unchecked. The main method met five of six marks on walls' structure and gap, which were set beforehand. At GaN's (10-10) wall one domain's Ga layers lie 7.5 pm along c from the other's N layers, against a measured 8 ± 1 (7% less), and the wall expands by 4.7 pm, against 0 ± 4, which is the miss (1.7% of the planes' spacing; Labat et al., doi:10.1021/acsnano.5b03857). That plane is lower than (11-20), as is seen. The gap there is unchanged within 0.4%, where luminescence suggests a fall of 0.55% (arXiv:1607.04036). That met its mark only barely, so small changes of a gap shouldn't be trusted. In GaN with 31% Sc, the steps between facing columns are 2% larger for the metals, and 15% smaller for N, than those imaged in a film that its authors modelled at that share (arXiv:2312.08645).", "wall_energy_mJ_per_m2": {"r²SCAN+rVV10": 334, "r²SCAN": 317, "PBEsol": 322, "LDA": 342, "HSE06": 317}, "mean_barrier_of_the_three_steps_in_both_directions_mJ_per_m2": {"r²SCAN+rVV10": 319, "r²SCAN": 319, "PBEsol": 293, "LDA": 310, "HSE06": 318}, "agreement": "The methods agree on the sign of the wall's energy, and span 7% of the largest value. The methods agree on the sign of the mean barrier to one step of the wall, and span 8% of the largest value.", "frame": "The wall lies in the xy plane, with the domain A above it and B below, and a step moves it upwards, so that B grows. From the non-polar parent, A's cations are shifted against its anions towards +x, and B's towards −x, and at a 90° wall both towards +z as well. A row is a line of atoms along x.", "steps": [{"band": 1, "cations_in_the_rows_that_reverse": {"Al": 6, "Ga": 2}, "barrier_upwards_and_downwards_eV": {"r²SCAN+rVV10": [2.202, 2.236], "r²SCAN": [2.206, 2.241], "PBEsol": [2.033, 2.065], "LDA": [2.11, 2.142], "HSE06": [2.188, 2.224]}}, {"band": 2, "cations_in_the_rows_that_reverse": {"Ga": 3, "Al": 5}, "barrier_upwards_and_downwards_eV": {"r²SCAN+rVV10": [2.17, 2.084], "r²SCAN": [2.177, 2.089], "PBEsol": [2.005, 1.929], "LDA": [2.086, 2.007], "HSE06": [2.166, 2.073]}}, {"band": 3, "cations_in_the_rows_that_reverse": {"Al": 5, "Ga": 3}, "barrier_upwards_and_downwards_eV": {"r²SCAN+rVV10": [2.185, 2.189], "r²SCAN": [2.191, 2.197], "PBEsol": [2.018, 2.021], "LDA": [2.096, 2.099], "HSE06": [2.178, 2.185]}}], "in_r²SCAN+rVV10": {"lattice_Å": {"a": 3.127, "c": 5.048}, "shift_between_the_domains_as_a_share_of_the_pure_host's": 1.035, "wall's_area_in_the_cell_Å2": 109.3, "pure_host's_wall_energy_mJ_per_m2": 299, "bonds_and_charges": {"about": "An ion's neighbours are the counter-ions within 1.27 times the mean of its three shortest bonds.", "in_a_single_domain": {"Al": {"ions_by_number_of_neighbours": {"4": 80}, "shortest_mean_longest_bond_Å": [1.871, 1.891, 1.913], "least_and_most_Bader_charge": [2.5, 2.5]}, "N": {"least_and_most_Bader_charge": [-2.5, -1.68]}, "Ga": {"ions_by_number_of_neighbours": {"4": 40}, "shortest_mean_longest_bond_Å": [1.923, 1.941, 1.965], "least_and_most_Bader_charge": [1.65, 1.67]}}, "within_2.9_Å_of_the_walls": {"Al": {"ions_by_number_of_neighbours": {"4": 43}, "shortest_mean_longest_bond_Å": [1.847, 1.884, 1.927], "least_and_most_Bader_charge": [2.5, 2.5]}, "N": {"least_and_most_Bader_charge": [-2.5, -1.87]}, "Ga": {"ions_by_number_of_neighbours": {"4": 21}, "shortest_mean_longest_bond_Å": [1.892, 1.936, 1.996], "least_and_most_Bader_charge": [1.66, 1.68]}}}}, "gap_on_the_k-mesh,_which_misses_Γ,_in_a_single_domain_and_with_the_walls_eV": {"r²SCAN+rVV10": [4.58, 4.51], "HSE06": [5.42, 5.35]}, "structure_in_r²SCAN+rVV10": {"about": "The atoms within 2.9 Å of the plane where the domains were joined, in Å.", "cell": [[10.096, 0.0, 0.0], [0.0, 10.831, 0.0], [0.0, 2.708, 23.534]], "atoms": ["Al -0.271 4.428 -2.360", "Al 2.214 6.218 -2.350", "N 0.324 6.223 -2.367", "N 2.792 4.421 -2.361", "Ga -0.288 9.849 -2.371", "Al 2.235 0.828 -2.359", "N 0.349 0.853 -2.371", "N 2.815 9.870 -2.343", "Ga 4.744 4.435 -2.357", "Al 7.306 6.227 -2.353", "N 5.417 6.248 -2.318", "N 7.934 4.455 -2.336", "Ga 4.759 9.847 -2.368", "Al 7.302 0.825 -2.377", "N 5.414 0.835 -2.409", "N 7.864 9.862 -2.397", "Al -0.259 1.760 -0.842", "Al 2.226 3.504 -0.817", "N 0.315 3.530 -0.817", "N 2.796 1.737 -0.817", "Al -0.261 7.128 -0.826", "Al 2.258 8.898 -0.838", "N 0.348 8.875 -0.843", "N 2.835 7.124 -0.834", "Ga 4.787 1.739 -0.835", "Al 7.333 3.517 -0.823", "N 5.428 3.519 -0.819", "N 7.925 1.757 -0.879", "Al 4.749 7.151 -0.821", "Ga 7.301 8.895 -0.837", "N 5.316 8.908 -0.785", "N 7.926 7.098 -0.820", "Ga 0.421 9.865 0.820", "Al 2.928 0.802 0.821", "N -0.129 0.859 0.810", "N 2.398 9.858 0.771", "Al 0.416 4.443 0.835", "Al 2.931 6.196 0.813", "N -0.162 6.212 0.827", "N 2.341 4.429 0.827", "Al 5.450 9.852 0.835", "Ga 7.985 0.820 0.823", "N 4.835 0.767 0.838", "N 7.353 9.867 0.832", "Ga 5.471 4.464 0.859", "Al 8.021 6.192 0.826", "N 4.843 6.262 0.830", "N 7.466 4.421 0.832", "Al 0.439 7.113 2.355", "Ga 2.980 8.933 2.351", "N -0.169 8.889 2.365", "N 2.318 7.115 2.325", "Al 0.440 1.733 2.366", "Al 2.929 3.510 2.358", "N -0.172 3.523 2.372", "N 2.339 1.714 2.363", "Al 5.483 7.132 2.354", "Ga 7.993 8.932 2.376", "N 4.929 8.930 2.385", "N 7.367 7.099 2.328", "Ga 5.473 1.718 2.378", "Al 8.028 3.523 2.373", "N 4.818 3.535 2.409", "N 7.416 1.748 2.409"]}, "run_times": ["r²SCAN+rVV10 relaxation of the unit cell, with starts or steps proposed by the learned potential PET-MAD, and its Berry phases (4 atoms): 26 s on 8 vCPUs (AMD EPYC).", "r²SCAN+rVV10 relaxations and elastic bands of a clean wall in the DFT code, with starts or steps proposed by the learned potential PET-MAD (60 atoms): 322 s on 8 vCPUs (AMD EPYC).", "r²SCAN+rVV10 single points, with a search for lower electronic states (60 atoms): 61 s on 8 vCPUs (AMD EPYC).", "r²SCAN+rVV10 relaxations of the alloy's two single domains, in the DFT code, with starts or steps proposed by the learned potential PET-MAD (240 atoms): 405 s on 16 vCPUs (AMD EPYC).", "r²SCAN+rVV10 relaxations of the alloy with the wall at one place, in the DFT code, with starts or steps proposed by the learned potential PET-MAD, 5 runs (240 atoms): 274 to 389 s each on 16 vCPUs (AMD EPYC, Intel Xeon).", "r²SCAN+rVV10 elastic bands of one step of the wall, in the DFT code, with starts or steps proposed by the learned potential PET-MAD, 3 runs (240 atoms): 936 to 1,415 s each on 16 vCPUs (AMD EPYC).", "r²SCAN+rVV10 single points, with a search for lower electronic states (240 atoms): 507 s on 16 vCPUs (AMD EPYC).", "r²SCAN relaxation of the unit cell, with starts or steps proposed by the learned potential PET-MAD, and its Berry phases (4 atoms): 22 s on 8 vCPUs (AMD EPYC).", "r²SCAN single points, with a search for lower electronic states (240 atoms): 650 s on 16 vCPUs (AMD EPYC).", "PBEsol relaxation of the unit cell, with starts or steps proposed by the learned potential PET-MAD, and its Berry phases (4 atoms): 20 s on 8 vCPUs (AMD EPYC).", "PBEsol single points, with a search for lower electronic states (240 atoms): 475 s on 16 vCPUs (AMD EPYC).", "LDA relaxation of the unit cell, with starts or steps proposed by the learned potential PET-MAD, and its Berry phases (4 atoms): 17 s on 8 vCPUs (AMD EPYC).", "LDA single points, with a search for lower electronic states (240 atoms): 321 s on 16 vCPUs (AMD EPYC).", "HSE06 relaxation of the unit cell, with starts or steps proposed by the learned potential PET-MAD (4 atoms): 19 s on 8 vCPUs (AMD EPYC).", "HSE06 single points, with a search for lower electronic states (240 atoms): 162 s on one H200."]}